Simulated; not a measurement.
{"formula": "NaGaO2", "space_group": "Pna2_1", "property": "point defect", "of": {"defect": "interstitial H"}, "method": {"name": "DD-RSH-CAM supercell at one k-point, with the atoms held where r²SCAN left them after a search in PBEsol, and corrected for its size", "program": "VASP 6.6.1, with our DFT code for the band gap and the permittivities, and pydefect 0.10.1 for the correction", "known_error": "Hydrogen's levels were 0.13 eV from measured ones on average in eight semiconductors, though in wide gaps it came out deep where a shallow state is also seen."}, "notes": ["Charges from +1 to −1 were calculated, in a supercell of 64 atoms whose images lie 10.5 Å apart. There, at one mean-value k-point, away from Γ, VASP relaxed twelve defect structures with PBEsol, and then, with r²SCAN, the best at each charge that the defect held. A relaxation stops, often at its first step in the second functional, once it is predicted to gain under 4 meV more in the first or 8 meV in the second, and that gain is counted. One that runs out of steps may have up to 50 meV left. The size correction (after Kumagai and Oba) uses a static permittivity of 5.3 to 6.8 by axis.", "Only its likeliest places were calculated, so a lower one may have been missed. Only the nearest neighbours are listed, so longer bonds may be left out.", "In our tests on nine oxides of Zn, Cd or main-group metals, DD-RSH-CAM's gap was always wider than the measured one, by 0.7 eV on average. So this gap may be too wide, and levels may lie nearer one edge or both than is given.", "The remaining notes are on the crystal's structure and ground state.", "The gap in r²SCAN is typically 20 to 30% too narrow, by our tests."], "values": {"host_band_gap_eV": 6.95, "stable_charges": [1, -1], "transition_levels": [{"charges": "+1/-1", "above_valence_band_eV": 5.98, "below_conduction_band_eV": 0.97}]}, "structure": {"cell": {"a": 5.516, "b": 7.189, "c": 5.284}, "sites": [["Na", "4a", 0.0673, 0.1225, 0], ["Ga", "4a", 0.0639, 0.6262, 0.0159], ["O", "4a", 0.0398, 0.5888, 0.3617], ["O", "4a", 0.1124, 0.1632, 0.4353]], "relaxed_in": "r²SCAN", "starting_structure": "a measured one from the Crystallography Open Database"}, "ground_state": {"method": "r²SCAN", "program": "our DFT code", "energy_above_hull_meV_per_atom": 0, "magnetic_order": "none"}, "notes_on_the_results": {"notes": ["VASP then ran DD-RSH-CAM on three of the defect's structures and on the perfect cell, with the atoms held. Those are the states that were stable in r²SCAN or might become so, and the hybrid hasn't tested any other charge. The valence-band top is the perfect cell's highest level, moved by r²SCAN's step from its k-point to the true top, and the gap of 7.0 eV is DD-RSH-CAM's by our DFT code. DD-RSH-CAM's share of exact exchange falls from 100% at short range to 34% at long range, which is the inverse of the crystal's electronic permittivity, and is half way between at 0.4 Å.", "As the Fermi level rises through the gap, the defect's charge goes from +1 to −1. (+1/−1) lies 5.98 eV above the valence-band top and 0.97 eV below the conduction-band bottom. It takes more than one electron at once (negative U), and there the charge 0 lies 0.84 eV higher by a hydrogen-like estimate.", "Counting from the valence-band top, the study from r²SCAN's energies, in HSE06's gap of 4.7 eV, has (+1/−1) at 4.10 eV. That puts (+1/−1) 0.55 eV below HSE06's conduction-band bottom.", "At a charge of +1, it has 1 O at 0.98 Å, and one Na atom has moved 1.1 Å away from it. At a charge of −1, it has 2 Ga at 1.87 to 1.91 Å and 3 Na at 2.12 to 2.69 Å."]}, "run_times": {"this_property": ["Our DFT code, r²SCAN DFPT permittivity and Born charges with their ground state (16 atoms, 48 k-points, further k-points of its own for the field's response): 19 s on 16 vCPUs (Intel Xeon).", "Our DFT code, RPA@r²SCAN dielectric matrix at one q-point with its ground state (16 atoms, 2 k-points, 874 empty bands, 150 eV screening cutoff): 11 s on 16 vCPUs (AMD EPYC).", "Our DFT code, DD-RSH-CAM single point (16 atoms, 36 k-points): 54 s on 16 vCPUs (AMD EPYC).", "Our DFT code, DD-RSH-CAM's screened stand-in single point with band energies (16 atoms, 36 k-points, bands at 1 k-point): 53 s on 16 vCPUs (AMD EPYC).", "Our DFT code, r²SCAN single point (16 atoms, 48 k-points): 7 s on 4 vCPUs (AMD EPYC).", "Our DFT code, HSE06 single point with band energies (16 atoms, 36 k-points, bands at 1 k-point): 28 s on 16 vCPUs (Intel Xeon).", "Our DFT code, r²SCAN single point with band energies (16 atoms, 96 k-points, bands at 4 k-points): 17 s on 4 vCPUs (Intel Xeon 6975P-C).", "Our DFT code, r²SCAN DFPT Γ-point phonons, permittivity and Born charges with their ground state (16 atoms, 48 k-points, further k-points of its own for the field's response): 1.7 min on 4 vCPUs (Intel Xeon 6975P-C).", "pydefect, finite-size charge corrections, 14 runs: 2 s each on 4 vCPUs, summing to 28 s.", "Its runs, timed or not, include those on the perfect crystal, and the semilocal search for the defect's structures."]}}